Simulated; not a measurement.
{"formula": "ZrFe4Zn", "space_group": "F-43m", "property": "magnetic moments under pressure", "method": {"name": "r²SCAN, from cells of slightly less and more volume with the shape and atoms relaxed, at 0 K", "program": "dft", "known_error": "In our tests of r²SCAN on three strongly magnetic metals, the net moment's fall with pressure was within 12% of the measured one in two of them, but three times too small in YFe₂, and in 29 crystals whose d ln m/d ln V was 1 or more, another meta-GGA found no magnetic order in half, and typically differed by a factor of two in the rest."}, "notes": ["The remaining notes are on the crystal's structure and ground state.", "r²SCAN puts the magnetic metals Cr, Fe and Co too low in energy beside many of their compounds, so one that has been made can seem unstable, most of all where that element is among its competing phases.", "r²SCAN can give a metal moments that are too large, or that the real one lacks, and can choose the wrong order."], "structure": {"cell": {"a": 6.912}, "sites": [["Zr", "4a", 0, 0, 0], ["Fe", "16e", 0.6254, 0.6254, 0.6254], ["Zn", "4c", 0.25, 0.25, 0.25]], "relaxed_in": "r²SCAN", "starting_structure": "a calculated one from the Open Quantum Materials Database"}, "values": {"log_moment_slope_with_log_volume": 1.22, "hydrostatic_bulk_modulus_GPa": 121}, "ground_state": {"method": "r²SCAN", "program": "dft", "energy_above_hull_meV_per_atom": 93, "magnetic_order": "ferrimagnetic"}, "notes_on_the_results": {"notes": ["With 2% less and more volume (steps of 0.02 in ln V), and the shape and atoms relaxed, in the same magnetic order, the pressure changes by +2.48 and −2.36 GPa, which is a bulk modulus of 121 GPa.", "The integral of the spin density's size, which is 1.96 μB per atom, changes by −2.58% when squeezed and by +2.32% when stretched, so d ln m/d ln V is 1.22. The net moment changes by −0.223 and +0.187 μB per formula unit."]}, "run_times": {"this_property": ["r²SCAN relaxation in a fixed cell, 3 runs (6 atoms, 10×10×10 k-mesh, spin-polarised): from 7 s (1 step) to 12 s (3 steps) on 16 vCPUs (AMD EPYC), summing to 30 s."]}}